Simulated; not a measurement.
{"formula": "Ba3InSe4Br", "space_group": "I4/mcm", "property": "band gap", "method": {"name": "HSE06, without phonons or spin–orbit coupling, but for the values that name the coupling", "program": "dft", "known_error": "In our tests on 150 semiconductors to which it gave 1 to 4 eV, HSE06 missed the measured gap by 0.3 eV on average, and was up to about 1 eV too narrow in ionic ones."}, "notes": ["In our tests on 16 gaps under 4 eV, HSE06 with the coupling was 0.2 eV narrower than measured on average, and it can be 1 eV narrower in an ionic crystal.", "Coordinates of k are in the reciprocal axes of the conventional cell."], "values": {"band_gap_eV": 3.15, "gap_type": "indirect", "valence_top_at": "Γ", "conduction_bottom_at": "zone-boundary point k = (0, 0, 1)", "least_direct_gap_eV": 3.29, "least_direct_gap_at": "zone-boundary point k = (0, 0, 1)", "band_gap_with_spin_orbit_eV": 3.06}, "structure": {"cell": {"a": 8.663, "c": 14.992}, "sites": [["Ba", "4a", 0, 0, 0.25], ["Ba", "8h", 0.1506, 0.6506, 0], ["In", "4b", 0, 0.5, 0.25], ["Se", "16l", 0.1614, 0.6614, 0.3578], ["Br", "4c", 0, 0, 0]], "relaxed_in": "r²SCAN+rVV10", "starting_structure": "a calculated one from the Open Quantum Materials Database"}, "ground_state": {"method": "r²SCAN+rVV10", "program": "dft", "energy_above_hull_meV_per_atom": 0, "band_gap_eV": 2.67, "magnetic_order": "none"}, "notes_on_the_results": {"notes": ["The gap with spin–orbit coupling is HSE06's, less the 0.09 eV that the coupling takes from the gap in r²SCAN on this structure."]}, "run_times": {"this_property": ["HSE06 single point with band energies (18 atoms, 16 k-points, bands at 3 k-points): 43 s on 16 vCPUs (AMD EPYC).", "r²SCAN single point, 2 runs (18 atoms): 13 s (16 k-points) and 21 s (75 k-points) on 4 vCPUs (AMD EPYC).", "r²SCAN single point with band energies (18 atoms, 16 k-points, bands at 37 k-points): 15 s on 16 vCPUs (AMD EPYC).", "r²SCAN single point with band energies, 2 runs (18 atoms, 16 k-points): 19 s (bands at 6 k-points) and 26 s (bands at 13 k-points) on 4 vCPUs (AMD EPYC).", "r²SCAN+SOC single point with band energies (18 atoms, 16 k-points, with a search for the band edges over many further k-points): 41 s on 16 vCPUs (AMD EPYC).", "Together these used 32 vCPU-minutes.", "Of these, the runs added for a study of the band edges with spin–orbit coupling (methods run: r²SCAN, r²SCAN+SOC) used 20 vCPU-minutes.", "A calculation may also rest on runs that weren't added for it."]}}